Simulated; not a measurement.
{"formula": "CrP4", "space_group": "C2/m", "property": "orbital make-up of the electronic states", "method": {"name": "r²SCAN, with Löwdin's projections of the states", "program": "our DFT code", "known_error": "In our tests on 61 crystals, our DFT code and VASP agreed within 0.05 eV on a centre and 1 point on a share nine times in ten, but another choice of orbitals often changes a share by 10 to 60% of itself, and typically moves a centre by 0.1 eV, or by 0.3 for an early metal's d and 0.7 for a metal's p."}, "notes": ["Our DFT code projects the states on free atoms' orbitals, made orthogonal by Löwdin's method, and our own script averages over energy, so counts and shares are approximate.", "A shell's centre is the mean energy of the middle 80% of its filled states, over all its element's atoms, and its marks are the means around their 10% and 90% points. Its count includes its share of the bonds, so a formally empty shell has one too.", "Energies are from the Fermi level, and states are counted down to −17 eV. A shell may have gaps between its marks, so its centre is a mean and needn't be a level. Weight in a distant band can pull a mark far out, and the centre too.", "Densities of states are of both spins, and are converged to about 5%, except beside narrow peaks and in dips. Those at the Fermi level are averaged over about 0.1 eV, so beside a steep edge they take in its tail.", "The rest of the states lies in shells that aren't named, such as most elements' outer s, or in no orbital, as between the atoms. Most metals' empty p shells aren't projected on, so their neighbours' counts and shares take in part of that weight.", "The remaining notes are on the crystal's structure and ground state.", "r²SCAN puts the magnetic metals Cr, Fe and Co too low in energy beside many of their compounds, so one that has been made can seem unstable, most of all where that element is among its competing phases.", "r²SCAN can give a metal moments that are too large, or that the real one lacks, and can choose the wrong order."], "caution": "The crystal's structure or ground state is in some doubt; see the notes after the results.", "structure": {"cell": {"a": 9.699, "b": 3.61, "c": 4.85, "beta": 107.51}, "sites": [["Cr", "2a", 0, 0, 0], ["P", "4i", 0.2287, 0, 0.3439], ["P", "4i", 0.4379, 0, 0.2635]], "relaxed_in": "r²SCAN", "starting_structure": "a calculated one from the Alexandria database"}, "values": {"filled_shells": {"Cr 3d": {"electrons_per_atom": 5.1, "centre_eV": -2.63, "lower_mark_eV": -5.8, "upper_mark_eV": -1.1}, "P 3p": {"electrons_per_atom": 3.4, "centre_eV": -4.88, "lower_mark_eV": -10.4, "upper_mark_eV": -1.9}}, "states_at_the_fermi_level_per_eV_per_atom": 0.24, "mean_states_per_eV_per_atom_in_ranges_from_the_fermi_level": {"−1.5 to 0 eV": 0.24, "−0.3 to 0 eV": 0.18, "0 to 0.3 eV": 0.28, "0 to 1.5 eV": 0.41}, "shares_at_the_fermi_level_percent": {"Cr 3d": 46, "P 3p": 39, "the rest": 14}, "states_at_the_fermi_level_per_eV_per_atom_of_its_element": {"Cr 3d": 0.56, "P 3p": 0.12}}, "ground_state": {"method": "r²SCAN", "program": "our DFT code", "energy_above_hull_meV_per_atom": 10, "magnetic_order": "antiferromagnetic", "kind_of_order_is_decided_in_this_method": false}, "notes_on_the_results": {"notes": ["Within 1.5 eV of the Fermi level the density of states, per eV and atom and averaged over about 0.1 eV, is highest (0.71) at +1.20 eV. Within 1.5 eV of the Fermi level it is lowest (0.16) at −0.25 eV.", "The remaining notes are on the crystal's structure and ground state.", "The crystal's relaxation began in space group P-1 with 10 atoms in the primitive cell, and ended within 0.03 Å of the higher symmetry of space group C2/m.", "The crystal lies 10 meV per atom above another structure of this formula, one built by analogy with a form of MnP₄, in space group C2/c.", "The magnetic order is undecided, since the lowest states are too close to rank with confidence.", "Against the structure on which the magnetic orders were first compared, the lowest one's relaxation strains the crystal by up to 3.1% and shifts atoms by up to 0.06 Å."]}, "run_times": {"this_property": ["Our DFT code, r²SCAN single point with density of states (20 atoms, 180 k-points, 1,080-point k-mesh for the density of states, spin-polarised): 2.8 min on 16 vCPUs (AMD EPYC)."]}}